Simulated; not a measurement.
{"formula": "Cs2BiBr5", "space_group": "Pnma", "property": "orbital make-up of the electronic states", "method": {"name": "r²SCAN+rVV10, with Löwdin's projections of the states", "program": "our DFT code", "known_error": "In our tests on 61 crystals, our DFT code and VASP agreed within 0.05 eV on a centre and 1 point on a share nine times in ten, but another choice of orbitals often changes a share by 10 to 60% of itself, and typically moves a centre by 0.1 eV, or by 0.3 for an early metal's d and 0.7 for a metal's p."}, "notes": ["Our DFT code projects the states on free atoms' orbitals, made orthogonal by Löwdin's method, and our own script averages over energy, so counts and shares are approximate.", "A shell's centre is the mean energy of the middle 80% of its filled states, over all its element's atoms, and its marks are the means around their 10% and 90% points. Its count includes its share of the bonds, so a formally empty shell has one too.", "Energies are from the valence-band top, and states are counted down to −17 eV. A shell may have gaps between its marks, so its centre is a mean and needn't be a level. Weight in a distant band can pull a mark far out, and the centre too.", "The shares of the highest filled and the lowest empty state are means over any states that are degenerate with them. Those within 0.3 eV can differ, since a flatter band nearby can outweigh that state.", "The rest of the states lies in shells that aren't named, such as most elements' outer s, or in no orbital, as between the atoms. Most metals' empty p shells aren't projected on, so their neighbours' counts and shares take in part of that weight.", "The empty d shell of Cs isn't projected on, so the other atoms' shares take in part of that weight.", "These states are calculated without spin–orbit coupling, which would split Bi 6p, Br 4p and Cs 5p.", "The remaining notes are on the crystal's structure and ground state.", "Without spin–orbit coupling, the gap in r²SCAN+rVV10 of a compound of Pb, Bi or Po can be far wider than the real one, as it is in PbTe and Bi₂Te₃.", "With spin–orbit coupling a gap in r²SCAN+rVV10 is usually too narrow, so it needn't be nearer the real one than the gap without."], "caution": "The crystal's structure or ground state is in some doubt; see the notes after the results.", "values": {"filled_shells": {"Cs 5p": {"electrons_per_atom": 6.0, "centre_eV": -6.43, "lower_mark_eV": -6.6, "upper_mark_eV": -6.2}, "Bi 6s": {"electrons_per_atom": 2.0, "centre_eV": -9.35, "lower_mark_eV": -12.0, "upper_mark_eV": -3.8}, "Bi 6p": {"electrons_per_atom": 2.0, "centre_eV": null, "lower_mark_eV": null, "upper_mark_eV": -2.1}, "Br 4p": {"electrons_per_atom": 5.5, "centre_eV": -1.11, "lower_mark_eV": -2.8, "upper_mark_eV": -0.3}}, "shares_within_0.3_eV_of_the_valence_band_top_percent": {"Br 4p": 95, "Bi 6s": 3, "Bi 6p": 1, "the rest": 2}, "shares_within_0.3_eV_of_the_conduction_band_bottom_percent": {"Bi 6p": 64, "Br 4p": 27, "the rest": 10}, "shares_of_the_highest_filled_state_percent": {"Br 4p": 93, "Bi 6s": 4, "Bi 6p": 1, "the rest": 2}, "shares_of_the_lowest_empty_state_percent": {"Bi 6p": 65, "Br 4p": 24, "the rest": 11}}, "structure": {"cell": {"a": 13.852, "b": 9.612, "c": 8.883}, "sites": [["Cs", "8d", 0.1668, 0.0106, 0.0849], ["Bi", "4c", 0.0004, 0.25, 0.5538], ["Br", "4c", 0.0169, 0.25, 0.8939], ["Br", "4c", 0.1863, 0.25, 0.4062], ["Br", "4c", 0.3019, 0.25, 0.8644], ["Br", "8d", 0.0594, 0.552, 0.6711]], "relaxed_in": "r²SCAN+rVV10", "starting_structure": "a calculated one from the Alexandria database"}, "ground_state": {"method": "r²SCAN+rVV10", "program": "our DFT code", "energy_above_hull_meV_per_atom": 25, "magnetic_order": "none"}, "notes_on_the_results": {"notes": ["Part of Bi 6p lies far down, among the s bands, which pull its lower mark down to −11.4 eV, and can pull its centre too, which comes out at −3.45 eV, so neither is given as a value.", "The highest energy at which Cs 5p holds most of the states is −6.25 eV, and the next band begins 2.90 eV above that.", "The remaining notes are on the crystal's structure and ground state.", "The ground state's band edges weren't searched for again with spin–orbit coupling, so its gap with that may be too wide."]}, "run_times": {"this_property": ["Our DFT code, r²SCAN+rVV10 single point with density of states (32 atoms, 3×3×3 k-mesh, 168-point k-mesh for the density of states): 1.9 min on 16 vCPUs (Intel Xeon)."]}}